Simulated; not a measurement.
{"formula": "Ti6Zn5Ga", "space_group": "Cmmm", "property": "magnetic ground state among collinear orders", "method": {"name": "r²SCAN", "program": "dft", "known_error": "On metals with no moment on V to Ni or in an f shell in our tests, it told rightly whether a magnet has a net moment or is an antiferromagnet in 4 of 7, gave moments to 7 of 18 that have no magnetic order, and made weak magnets' moments several times too large. Its competing phases and elements may have used any of our builds. Put on one zero, their energies agreed within 0.13 meV per atom in nine of ten, but about one magnetic run in fifty ended in another state."}, "notes": ["The moments are spins alone, and a site's is that within a sphere whose radius is about 0.4 of its atom's shortest bond.", "A label such as Ti1 counts that element's sites, in the structure's order.", "The polarisation is averaged over about 0.1 eV."], "caution": "Some of these results are doubtful; see the notes after them.", "values": {"magnetic_order": "ferromagnetic", "kind_of_order_is_decided_in_this_method": false, "net_moment_μB_per_formula_unit": 0.09, "magnetisation_T": 0.006, "site_moments_μB": {"Ti1": 0.12, "Ti2": -0.04}, "spin_polarisation_at_fermi_level_percent": 5, "list_of_orders": [{"order": "spins opposed in all of the Ti1–Ti1 pairs at 6.97 Å", "energy_meV_per_magnetic_atom": -1.5}, {"order": "no moments", "energy_meV_per_magnetic_atom": 0}]}, "structure": {"cell": {"a": 4.405, "b": 13.222, "c": 6.292}, "sites": [["Ti", "4k", 0, 0, 0.2495], ["Ti", "8n", 0, 0.3332, 0.248], ["Zn", "2b", 0.5, 0, 0], ["Zn", "4i", 0, 0.1663, 0], ["Zn", "4j", 0, 0.1699, 0.5], ["Ga", "2c", 0.5, 0, 0.5]], "relaxed_in": "r²SCAN", "starting_structure": "a calculated one from the Alexandria database"}, "ground_state": {"method": "r²SCAN", "program": "dft", "energy_above_hull_meV_per_atom": 51}, "notes_on_the_results": {"notes": ["By their coarse meshes of k-points, the list's energies can be several meV off.", "The magnetic order is undecided, since the lowest states are too close to rank with confidence. The values are for one of them. DFT often gives a metal weak moments that the real one lacks, so this one's may not be real.", "No state is clearly lower than this one, of those found from 12 collinear starts. The list's distances and energies, per magnetic atom, are from rougher runs with fewer k-points, on the structure relaxed from parallel spins. With the full k-points, and relaxed only where that promised a gain, the best other state lies 0.4 meV per magnetic atom lower. That is so slight that parallel spins are shown by convention. The atoms that count as magnetic here are 1/3 of the Ti."]}}